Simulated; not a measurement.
{"formula": "NbCrSi", "space_group": "P-62m", "property": "Raman spectrum", "method": {"name": "harmonic modes at Γ, from force constants by displacements in r²SCAN", "program": "The DFT code, with our own scripts for the modes and their symmetries", "known_error": "In our tests on 8 metals, half of 23 measured Raman lines were met within 2.1%, but three were 13 to 15% off."}, "notes": ["Only a few kinds of bond are examined in naming a mode's motion, so it may also stretch others.", "The lines' areas aren't calculated.", "Scattering by magnons is left out.", "The k-points can move a metal's low modes far: in our tests a denser mesh raised one by half in one metal, and made a large imaginary one real in another.", "The remaining notes are on the crystal's structure and ground state.", "r²SCAN puts the magnetic metals Cr, Fe and Co too low in energy beside many of their compounds, so one that has been made can seem unstable, most of all where that element is among its competing phases.", "r²SCAN can give a metal moments that are too large, or that the real one lacks, and can choose the wrong order."], "caution": "Some of these results are doubtful; see the notes after them.", "structure": {"cell": {"a": 6.467, "c": 3.647}, "sites": [["Nb", "3f", 0.4158, 0, 0], ["Cr", "3g", 0.7553, 0, 0.5], ["Si", "1a", 0, 0, 0], ["Si", "2d", "1/3", "2/3", 0.5]], "relaxed_in": "r²SCAN", "starting_structure": "a calculated one from the Materials Project"}, "values": {"lines_allowed_by_symmetry": 10, "strongest_line_cm-1": null, "strongest_line_percent_of_area": null, "strongest_line_efficiency_1e-9_per_cm_per_sr": null, "total_efficiency_1e-9_per_cm_per_sr": null, "lines": [{"frequency_cm-1": 173, "symmetry": "E′", "kinetic_energy_and_motion": "Nb 89%"}, {"frequency_cm-1": 176, "symmetry": "E″", "kinetic_energy_and_motion": "Nb 99%"}, {"frequency_cm-1": 187, "symmetry": "A1′", "kinetic_energy_and_motion": "Nb 100%"}, {"frequency_cm-1": 216, "symmetry": "E″", "kinetic_energy_and_motion": "Cr 99%"}, {"frequency_cm-1": 218, "symmetry": "E′", "kinetic_energy_and_motion": "Cr 71%, Si 24%"}, {"frequency_cm-1": 223, "symmetry": "E′", "kinetic_energy_and_motion": "Cr 50%, Nb 40%"}, {"frequency_cm-1": 314, "symmetry": "A1′", "kinetic_energy_and_motion": "Cr 100%; stretches Cr–Si"}, {"frequency_cm-1": 346, "symmetry": "E′", "kinetic_energy_and_motion": "Si 91%; stretches Cr–Si"}, {"frequency_cm-1": 395, "symmetry": "E′", "kinetic_energy_and_motion": "Si 80%, Cr 16%; stretches Cr–Si"}, {"frequency_cm-1": 413, "symmetry": "E′", "kinetic_energy_and_motion": "Si 71%, Cr 28%; stretches Cr–Si"}], "optical_modes_by_where_symmetry_allows_them": {"Raman": "2A1′ + 2E″", "infrared": "3A2″", "Raman and infrared": "6E′", "neither Raman nor infrared": "A1″ + 2A2′"}}, "ground_state": {"method": "r²SCAN", "program": "dft", "energy_above_hull_meV_per_atom": 29, "magnetic_order": "ferromagnetic"}, "notes_on_the_results": {"notes": ["In r²SCAN the crystal has no gap, so any laser would be in resonance.", "A separate calculation of its harmonic spectrum, by frozen waves, found no imaginary mode at its own wavevectors.", "The remaining notes are on the crystal's structure and ground state.", "The crystal lies 29 meV per atom above another structure of this formula, one from our own calculations in space group Pnma."]}, "run_times": {"this_property": ["r²SCAN finite-difference Γ-point phonons with their ground state (9 atoms, 896 k-points, spin-polarised): 13 min on 16 vCPUs (Intel Xeon)."]}}